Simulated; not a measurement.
{"formula": "Cs3NaPt2(CN)8·3H2O", "space_group": "C2/c", "property": "spin–orbit splittings at the band edges", "method": {"name": "r²SCAN with spin–orbit coupling", "program": "dft", "known_error": "In our tests on 11 semiconductors with no atom heavier than tellurium, r²SCAN's split-off energies were typically 5% under the measured ones (in Carrier and Wei, arXiv:cond-mat/0403409), while its gaps are usually too narrow, and its spin splittings have had only one test against measurement (Sakano et al., arXiv:1205.3005)."}, "notes": ["The bands, and so the gap, were made self-consistent with spin–orbit coupling, with no atom moved.", "The crystal has an inversion, which with time reversal keeps every level twofold, so no band's spins are split.", "Coordinates of k are in the reciprocal axes of the conventional cell.", "The remaining notes are on the crystal's structure and ground state.", "In our tests on compounds of Rh, Ir, Pd, Pt or Au with oxygen or a halogen, the gap in r²SCAN+rVV10 was typically 30 to 50% narrower than HSE06's, which may itself be too wide.", "With spin–orbit coupling a gap in r²SCAN+rVV10 is usually too narrow, so it needn't be nearer the real one than the gap without."], "caution": "The crystal's structure or ground state is in some doubt; see the notes after the results.", "values": {"r²SCAN_gap_without_the_coupling_eV": 2.37, "r²SCAN_gap_with_the_coupling_eV": 2.21, "valence_top_at": "zone-boundary point k = (1, 0, −1)", "conduction_bottom_at": "zone-boundary point k = (1, 0, −1)", "valence_spin_splitting_meV": 0, "valence_spin_splitting_coefficient_α_eV_Å": 0, "conduction_spin_splitting_meV": 0, "conduction_spin_splitting_coefficient_α_eV_Å": 0}, "structure": {"cell": {"a": 17.391, "b": 6.99, "c": 18.188, "beta": 118.66}, "sites": [["Cs", "4e", 0, 0.6728, 0.25], ["Cs", "8f", 0.1118, 0.2657, 0.4826], ["Na", "4c", 0.25, 0.25, 0], ["Pt", "8f", 0.2348, 0.0181, 0.7427], ["C", "8f", 0.1096, 0.0297, 0.6574], ["C", "8f", 0.1414, 0.4786, 0.1696], ["C", "8f", 0.1973, 0.0171, 0.8295], ["C", "8f", 0.2264, 0.4858, 0.3431], ["O", "4e", 0, 0.2459, 0.25], ["O", "8f", 0.1157, 0.261, 0.9983], ["N", "8f", 0.0354, 0.0484, 0.6107], ["N", "8f", 0.069, 0.4729, 0.1164], ["N", "8f", 0.1734, 0.017, 0.8794], ["N", "8f", 0.2019, 0.4913, 0.3924], ["H", "8f", 0.0504, 0.1628, 0.2697], ["H", "8f", 0.0634, 0.191, 0.959], ["H", "8f", 0.103, 0.3016, 0.0423]], "relaxed_in": "r²SCAN+rVV10", "starting_structure": "a measured one from the Crystallography Open Database"}, "ground_state": {"method": "r²SCAN+rVV10", "program": "dft", "energy_above_hull_meV_per_atom": 98, "magnetic_order": "none"}, "notes_on_the_results": {"notes": ["Without the coupling, neither edge is a threefold level that lies clear of the other bands, so no split-off energy is given.", "The remaining notes are on the crystal's structure and ground state.", "Its volume ends 5% smaller than in the measured structure from which it began.", "The ground state's band edges weren't searched for again with spin–orbit coupling, so its gap with that may be too wide."]}, "run_times": {"this_property": ["r²SCAN single point, 2 runs (62 atoms): 11 s (15 k-points) and 19 s (48 k-points) on 16 vCPUs (AMD EPYC).", "r²SCAN single point with band energies, 2 runs (62 atoms, 15 k-points): 10 s (bands at 5 k-points) and 27 s (bands at 40 k-points) on 16 vCPUs (AMD EPYC).", "r²SCAN+SOC single point with band energies (62 atoms, 15 k-points, with a search for the band edges over many further k-points): 53 s on 16 vCPUs (AMD EPYC).", "Together these used 32 vCPU-minutes."]}}